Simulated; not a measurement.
{"formula": "VF3", "space_group": "P2_1/c", "property": "electric field gradients and quadrupole couplings", "method": {"name": "r²SCAN+U (U = 1 eV on V)", "program": "dft", "known_error": "In our tests on 74 crystals, none a known magnet or with a U, 83 quadrupole couplings lay typically 10% from the measured ones, but small ones can be far off, and in four salts with nearly degenerate d orbitals Fe's Mössbauer splittings were mostly 1.6 to 3 times too large."}, "notes": ["The gradients are for atoms at rest. Vzz is the tensor's principal value of largest size. A coupling is the size of eQVzz/h, for the isotope's tabulated quadrupole moment Q (Stone, IAEA, INDC(NDS)-0833, 2021). A site's number counts its element's sites in the structure's order.", "The gradients are those of the magnetic state, whose order, uneven filling of the orbitals or slight distortion can give a site a gradient or an asymmetry that the structure's symmetry forbids. Where it makes a site's atoms differ, the largest is given. An NQR line leaves out the hyperfine field of that order, which would split it.", "The remaining notes are on the crystal's structure and ground state.", "In our tests on five chlorides and bromides, the gap in r²SCAN with a U was up to 1.5 eV too narrow. We have tested no fluoride, whose gap may be several eV too narrow.", "r²SCAN+U can choose the wrong magnetic order, or give one to a crystal that really has none.", "With a U, an order of the d orbitals can distort a crystal far more than it really does."], "caution": "The crystal's structure or ground state is in some doubt; see the notes after the results.", "structure": {"cell": {"a": 7.448, "b": 5.143, "c": 5.358, "beta": 90.32}, "sites": [["V", "2a", 0, 0, 0], ["V", "2b", 0.5, 0, 0], ["F", "4e", 0.049, 0.1859, 0.302], ["F", "4e", 0.2505, 0.5999, 0.4775], ["F", "4e", 0.4489, 0.1946, 0.311]], "relaxed_in": "r²SCAN+U (U = 1 eV on V)", "starting_structure": "a calculated one from the Materials Project"}, "values": {"sites": {"V1": {"Vzz_1e21_V_per_m2": -7.89, "asymmetry": 0.46, "Vzz_axis": "at 88° to its shortest bond (to F)", "isotope": "51V", "quadrupole_coupling_size_MHz": 9.93, "highest_NQR_line_MHz": 2.08}, "V2": {"Vzz_1e21_V_per_m2": -8.94, "asymmetry": 0.29, "Vzz_axis": "towards a neighbouring F", "isotope": "51V", "quadrupole_coupling_size_MHz": 11.2, "highest_NQR_line_MHz": 2.39}, "F1": {"Vzz_1e21_V_per_m2": 9.93, "asymmetry": 0.14}, "F2": {"Vzz_1e21_V_per_m2": 10.2, "asymmetry": 0.09}, "F3": {"Vzz_1e21_V_per_m2": 9.86, "asymmetry": 0.18}}}, "ground_state": {"method": "r²SCAN+U", "program": "dft", "energy_above_hull_meV_per_atom": 0, "magnetic_order": "ferromagnetic"}, "notes_on_the_results": {"notes": ["By Löwdin's projections, V1's d orbitals hold 3.04 electrons, and dxy + dx²−y² − (dxz + dyz)/2 − dz² is −0.58, with z along the axis of Vzz; V2's d orbitals hold 3.05 electrons, and dxy + dx²−y² − (dxz + dyz)/2 − dz² is −0.70, with z along the axis of Vzz. These counts move charge from anions to cations, so they compare only between sites with like neighbours, and to about 0.03 electron. A positive imbalance makes Vzz more positive, but uneven p orbitals, which aren't counted, often outweigh it.", "The remaining notes are on the crystal's structure and ground state.", "The crystal's structure is within 0.1 Å of space group Pnma.", "The crystal's relaxation began in space group Pnma with 16 atoms in the primitive cell, and didn't keep that symmetry.", "The electrons with a U may settle in several states, and this is the lowest that a search found in this cell."]}, "run_times": {"this_property": ["r²SCAN+U single point with electric field gradients (16 atoms, 256 k-points, spin-polarised): 26 s on 16 vCPUs (AMD EPYC).", "r²SCAN+U single point (16 atoms, 256 k-points, spin-polarised): 33 s on 16 vCPUs (AMD EPYC).", "Together these used 16 vCPU-minutes."]}}